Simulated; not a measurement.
{"formula": "Fe9(PO4)8", "space_group": "P-1", "property": "relaxed structure and formation energy", "method": {"name": "r²SCAN+U (U = 2.5 eV on Fe)", "program": "dft", "known_error": "On oxides and halides with a U in our tests, it missed measured formation enthalpies by 0.03 eV per atom and volumes by 1% on average. Its competing phases and elements may have used any of our builds. Put on one zero, their energies agreed within 0.13 meV per atom in nine of ten, but about one magnetic run in fifty ended in another state."}, "notes": ["The hull is built from a list of measured and predicted phases of these elements, in the same method. Most of those were relaxed by a learned potential and then loosely by DFT, which in a few left the potential's cell as it was.", "The energies of the metals with a U, and of O₂, F₂ and Cl₂, each have a shift that is fitted to measured formation enthalpies.", "A label such as Fe1 counts that element's sites, in the structure's order.", "The formation energy is relative to Fe's fitted energy, black P (measured enthalpies usually start from red P or else from white P, which lies higher) and O₂'s fitted energy.", "In our tests on oxides, the gap in r²SCAN with a U missed measured ones by 0.5 eV on average, and was about as often too wide as too narrow.", "r²SCAN+U can choose the wrong magnetic order, or give one to a crystal that really has none."], "caution": "Some of these results are doubtful; see the notes after them.", "structure": {"cell": {"a": 8.732, "b": 8.794, "c": 9.608, "alpha": 112.72, "beta": 104.91, "gamma": 98.99}, "sites": [["Fe", "1a", 0, 0, 0], ["Fe", "1e", 0.5, 0.5, 0], ["Fe", "1f", 0.5, 0, 0.5], ["Fe", "2i", 0.164, 0.7877, 0.5169], ["Fe", "2i", 0.2086, 0.3594, 0.4198], ["Fe", "2i", 0.3157, 0.7762, 0.0727], ["P", "2i", 0.1358, 0.5465, 0.6952], ["P", "2i", 0.1622, 0.949, 0.2635], ["P", "2i", 0.3132, 0.1087, 0.8866], ["P", "2i", 0.4287, 0.6223, 0.3438], ["O", "2i", 0.0096, 0.3855, 0.2846], ["O", "2i", 0.0732, 0.3494, 0.5749], ["O", "2i", 0.0952, 0.8124, 0.0841], ["O", "2i", 0.1193, 0.1132, 0.2675], ["O", "2i", 0.1026, 0.893, 0.3741], ["O", "2i", 0.2572, 0.5839, 0.8587], ["O", "2i", 0.2257, 0.6167, 0.6017], ["O", "2i", 0.2223, 0.0375, 0.9739], ["O", "2i", 0.2286, -0.0111, 0.7019], ["O", "2i", 0.3174, 0.2936, 0.9224], ["O", "2i", 0.3517, 0.975, 0.2992], ["O", "2i", 0.3416, 0.4472, 0.3215], ["O", "2i", 0.3607, 0.763, 0.4479], ["O", "2i", 0.3851, 0.3281, 0.5719], ["O", "2i", 0.3941, 0.633, 0.1808], ["O", "2i", 0.506, 0.9001, 0.0713]], "relaxed_in": "r²SCAN+U (U = 2.5 eV on Fe)", "before_relaxation": {"source": "a calculated one from the Materials Project", "space_group": "P-1", "cell": {"a": 8.822, "b": 8.94, "c": 9.352, "alpha": 111.46, "beta": 101.81, "gamma": 101}, "sites": [["Fe", "1a", 0, 0, 0], ["Fe", "1e", 0.5, 0.5, 0], ["Fe", "1f", 0.5, 0, 0.5], ["Fe", "2i", 0.1837, 0.7958, 0.5409], ["Fe", "2i", 0.2138, 0.3571, 0.4297], ["Fe", "2i", 0.2974, 0.7654, 0.0678], ["P", "2i", 0.1034, 0.5376, 0.7007], ["P", "2i", 0.1662, 0.9556, 0.2766], ["P", "2i", 0.3359, 0.1195, 0.9011], ["P", "2i", 0.438, 0.6231, 0.3473], ["O", "2i", 0.0512, 0.4103, 0.293], ["O", "2i", 0.0564, 0.349, 0.5708], ["O", "2i", 0.086, 0.8159, 0.1011], ["O", "2i", 0.1208, 0.1157, 0.275], ["O", "2i", 0.1214, 0.9159, 0.4097], ["O", "2i", 0.1959, 0.5625, 0.8689], ["O", "2i", 0.2165, 0.6311, 0.6318], ["O", "2i", 0.2258, 0.0288, 0.9696], ["O", "2i", 0.3022, 0.0017, 0.7167], ["O", "2i", 0.3168, 0.2919, 0.9208], ["O", "2i", 0.3507, 0.9724, 0.2924], ["O", "2i", 0.3684, 0.4496, 0.3415], ["O", "2i", 0.3687, 0.7575, 0.4546], ["O", "2i", 0.376, 0.3205, 0.5829], ["O", "2i", 0.3924, 0.6275, 0.1782], ["O", "2i", 0.48, 0.8512, 0.0169]]}}, "values": {"formation_energy_eV_per_atom": -2.12, "energy_above_hull_meV_per_atom": 78, "band_gap_eV": 1.05, "gap_is_direct": false, "least_direct_gap_eV": 1.11, "density_g_per_cm3": 3.33, "volume_Å3_per_atom": 12.86, "magnetic_order": "ferrimagnetic", "kind_of_order_is_decided_in_this_method": true, "net_moment_μB_per_formula_unit": 6.0, "dimensions_of_bonding": 3, "is_polar": false, "nearest_neighbours_Å": {"P–O": 1.5, "Fe–O": 1.83}, "neighbours": {"Fe1": "6 O (2 at 2.01, 2 at 2.24 and 2 at 2.28 Å)", "Fe2": "6 O (2 at 1.96, 2 at 2.20 and 2 at 2.58 Å, the nearest two 180° apart)", "Fe3": "4 O (2 at 1.94 and 2 at 2.04 Å) [FeO₄ square]", "Fe4 and Fe6": "5 O at 1.83 to 2.10 Å", "Fe5": "6 O at 1.92 to 2.21 Å [FeO₆ octahedron, uneven bonds, angles 67 to 102°]", "P1, P2, P3 and P4": "4 O at 1.50 to 1.57 Å", "O1, O5, O8, O9, O10, O12, O14 and O16": "1 P at 1.50 to 1.56 Å and 1 Fe at 1.83 to 2.01 Å (P–O–Fe 132 to 156°)", "O2, O7, O11, O13 and O15": "1 P at 1.56 to 1.57 Å and 2 Fe at 1.94 to 2.21 Å", "O3 and O4": "1 P at 1.54 to 1.55 Å and 2 Fe (1 at 1.97 to 2.02 and 1 at 2.24 to 2.28 Å)", "O6": "1 P at 1.53 Å and 2 Fe at 1.96 and 2.58 Å"}, "shortest_distances_of_other_pairs_Å": {"Fe–Fe": 3.08}, "lowest_mixture_of_other_formulas": [{"formula": "Fe7(PO4)6", "space_group": "P-1", "share_of_atoms": 0.755, "formation_energy_eV_per_atom": -2.199, "structure_is_from": "the Materials Project"}, {"formula": "FePO4", "space_group": "P-1", "share_of_atoms": 0.245, "formation_energy_eV_per_atom": -2.197, "structure_is_from": "the Materials Project"}], "energy_above_that_mixture_meV_per_atom": 78}, "notes_on_the_results": {"notes": ["DFT reaches this structure both by itself and after a learned potential has taken the relaxation's first steps. No distortion of lower symmetry was looked for, except any that an order of spins or orbitals brings, so the crystal may be unstable against one.", "The crystal's relaxation moved far from the starting structure.", "Through its 4 to 6 O, each Fe shares edges with 0 to 2 Fe and 0 to 2 P, and corners with 0 to 4 Fe (Fe–O–Fe 109 to 127°) and 2 to 6 P. Through its 4 O, each P shares edges with 0 to 2 Fe, and corners with 3 to 6 Fe.", "The FePO₄ in the mixture lies 17 meV per atom below a measured form, which is in space group P3_121 (COD 1518115).", "No other structure of this formula was found to lie lower.", "Occupations of the d shells' natural orbitals, out of 1 for each spin, with U = 2.5 eV on Fe: Fe1, majority 1.00 × 3, 0.99, 0.98 and minority 0.98, 0.12, 0.06, 0.04, 0.03; Fe2, majority 1.00 × 4, 0.98 and minority 0.95, 0.14, 0.05, 0.04, 0.03; Fe3, majority 1.00 × 3, 0.99, 0.97 and minority 0.94, 0.17, 0.06, 0.03, 0.01; Fe4, majority 1.00, 0.99 × 4 and minority 0.22, 0.20, 0.16, 0.12, 0.08. Other sites are left out.", "The electrons with a U may settle in several states, and this is the lowest that a search found in this cell.", "The band gap runs from the top of the valence bands at the zone-boundary point k = (0, 0.5, −0.5) in the majority spin to the bottom of the conduction bands at the zone-boundary point k = (0.5, 0, 0) in the other. The least direct gap within one spin lies at Γ. Here k is in the reciprocal axes of the conventional cell."]}, "run_times": {"relaxation_and_ground_state": ["The learned potential PET-OMat, first guess at the structure, which DFT may not use (49 atoms): 21 s on 4 vCPUs (AMD EPYC).", "r²SCAN+U single point, 90 runs: from 18 s (49 atoms, 18 k-points, spin-polarised) to 5.8 min (98 atoms, 48 k-points, spin-polarised) on 16 vCPUs, summing to 2.2 h.", "r²SCAN+U search for the lowest filling of the orbitals, 3 runs (49 atoms, 8 k-points, spin-polarised, light settings): 1.9 to 7.2 min each on 16 vCPUs, summing to 12 min.", "r²SCAN+U relaxation, 5 runs (spin-polarised): from 45 s (49 atoms, 18 k-points, 7 steps) to 3.5 min (49 atoms, 36 k-points, 8 steps) on 16 vCPUs, summing to 9.7 min.", "r²SCAN+U single point with band energies, 2 runs (49 atoms, 96 k-points, spin-polarised): 2.5 min (bands at 37 k-points) and 8.9 min (bands at 77 k-points) on 16 vCPUs (Intel Xeon).", "Together these used 45 vCPU-hours."]}}